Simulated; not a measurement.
{"material": "W(110) on W₂C(101) (ζ-Fe₂N structure)", "family": "metal films on conducting carbides and nitrides", "design": {"metal": "W(110)", "substrate": "W2C(101)"}, "interface": "W(110) on W₂C(101) (ζ-Fe₂N structure)", "metal_structure": "bcc", "model": "A clean film on a clean face, at 0 K. It is strained to a common cell with at least six of its atoms to a layer, and never to a smaller one or a multiple of that, even where the two lattices match, so it usually meets the face at many different sites. The work of adhesion is the work to part them, or twice the metal's surface energy if that is less. The contact angle follows from it by the Young–Dupré equation.", "method": "r²SCAN+rVV10 with PAW at 450 eV, in the DFT code. The learned potential PET-MAD searched for the face's reconstruction and the film's placing, and DFT relaxed the lowest that it found, with the ceramic's lower half held and the film's outer layers rigid. There is no dipole correction. Each material's crystal and surface energy, and an insulator's band edges, were calculated once beforehand, and aren't among this design's timed runs.", "check_against_measurements": {"summary": "The work of adhesion was compared with published wetting, mostly read at second hand (Samsonov 1980, Xiao 1996, Nicholas 1998, Frage 2002, and others). Nearly all is of liquid drops, whose works were divided by 0.78, the median ratio of the liquids' measured tensions to the calculated surface energies. Only six pairs on these crystals were scored, too few for a verdict. Changes between Ag, Cu, Co and Ni on TiN were 0.89 J/m² off, against 1.68 for predicting none. The one change of substrate was 2.7 J/m² off, against a single doubtful angle for Co on ZrN, so the least change is supported only for a change of metal. On TiN and TiC, Ag, Cu, Co and Sn came out 0.5 to 1.2 J/m² too high. Pairs that reacted in the laboratory or were disputed were left out, though some are allowed here, such as Co on TiC. The angle was not scored, and the height is unchecked. Those six are all on the rock salt structure. Two that were found later, Cu on Mo₂C and Ag on Ti₂SnC, were missed by 0.1 and 0.2 J/m². The second was calculated to wet fully, so its value is just twice silver's surface energy. The other structures are unchecked, as are films of Sb, Bi and compounds.", "properties": {"work of adhesion": {"bar": "missed, with an error in a change of 1.30 J/m² where at most 0.45 was allowed, on 4 independent changes where 8 were needed", "least_change_taken_as_resolved": "1.5 J/m²"}}}, "caution": "Some of these results are doubtful; see the notes after them.", "work_of_adhesion_J_per_m2": 5.03, "work_to_part_J_per_m2": 5.03, "work_to_part_before_sides_relax_J_per_m2": 6.05, "work_to_part_by_PET_MAD_J_per_m2": 4.65, "given_back_as_sides_relax_J_per_m2": {"film": 0.4, "ceramic": 0.62}, "contact_angle_degrees": 73, "metal_surface_energy_J_per_m2": 3.91, "ceramic_surface_energy_mean_of_both_faces_J_per_m2": 3.32, "first_layer_above_highest_ceramic_atom_angstrom": 1.52, "first_layer_to_nearest_ceramic_atom": {"W–W": {"least_angstrom": 2.46, "mean_angstrom": 2.74, "film_atoms": 12, "film_atoms_near_the_least": 7, "near_means_within_angstrom": 0.35}, "W–C": {"least_angstrom": 2.17, "mean_angstrom": 2.7, "film_atoms": 12, "film_atoms_near_the_least": 7, "near_means_within_angstrom": 0.35}}, "in_the_top_angstrom_of_a_cell_of_the_bare_face": "2 C and 4 W", "area_angstrom2": 85.1, "film_principal_strains": [0.0457, -0.0408], "angle_as_laid_between_film_shortest_in_plane_bond_and_face_shortest_repeat_degrees": 57.0, "k_mesh": [4, 2, 1], "crystals": ["W₂C is indexed in Pbcn, with a = 4.710 Å, b = 6.064 Å, c = 5.195 Å, as DFT relaxed it. It started from the Materials Project's entry mp-2034, which PET-MAD relaxed first."], "structure_relaxed_by_PET_MAD": {"cell_angstrom": [[0.0, 6.064, 0.0], [-14.025, 0.0, 0.0], [0.0, 0.0, 28.923]], "elements": ["W", "W", "W", "W", "C", "C", "C", "C", "W", "W", "W", "W", "W", "W", "W", "W", "C", "C", "C", "C", "W", "W", "W", "W", "W", "W", "W", "W", "C", "C", "C", "C", "W", "W", "W", "W", "W", "W", "W", "W", "C", "C", "C", "C", "W", "W", "W", "W", "W", "W", "W", "W", "C", "C", "C", "C", "W", "W", "W", "W", "W", "W", "W", "W", "C", "C", "C", "C", "W", "W", "W", "W", "W", "W", "W", "W", "W", "W", "W", "W", "W", "W", "W", "W", "W", "W", "W", "W", "W", "W", "W", "W", "W", "W", "W", "W", "W", "W", "W", "W", "W", "W", "W", "W", "W", "W", "W", "W", "W", "W", "W", "W", "W", "W", "W", "W", "W", "W", "W", "W"], "positions_angstrom": [[-6.372, 2.267, 5.741], [-13.385, 2.267, 5.741], [-6.339, 5.299, 5.764], [-13.352, 5.299, 5.764], [-1.356, 5.298, 5.712], [-8.369, 5.298, 5.712], [-4.879, 3.778, 5.5], [-11.891, 3.778, 5.5], [-3.344, 5.158, 6.175], [-10.357, 5.158, 6.175], [-3.362, 2.391, 6.168], [-10.374, 2.391, 6.168], [-1.201, 3.766, 7.194], [-8.213, 3.766, 7.194], [-1.197, 0.742, 7.227], [-8.21, 0.742, 7.227], [-3.292, 0.749, 7.456], [-10.305, 0.749, 7.456], [-8.389, 2.243, 5.686], [-1.377, 2.243, 5.686], [-5.376, 0.762, 7.699], [-12.389, 0.762, 7.699], [-5.358, 3.75, 7.8], [-12.371, 3.75, 7.8], [-3.115, 2.262, 8.934], [-10.128, 2.262, 8.934], [-3.112, 5.309, 8.939], [-10.125, 5.309, 8.939], [-1.658, 3.768, 9.224], [-8.67, 3.768, 9.224], [-5.175, 5.33, 9.216], [-12.188, 5.33, 9.216], [-0.227, 5.319, 9.477], [-7.24, 5.319, 9.477], [-0.185, 2.287, 9.523], [-7.198, 2.287, 9.523], [-5.071, 3.726, 10.607], [-12.029, 3.78, 10.692], [-5.024, 0.711, 10.716], [-11.992, 0.747, 10.738], [-0.072, 0.777, 10.927], [-7.117, 0.732, 10.992], [-3.598, 2.28, 10.983], [-10.594, 2.282, 11.087], [-2.172, 0.751, 11.192], [-9.201, 0.726, 11.31], [-2.104, 3.79, 11.265], [-9.134, 3.773, 11.3], [-7.014, 2.226, 12.514], [-14.012, 2.368, 12.336], [-6.954, 5.264, 12.487], [-13.949, 5.364, 12.364], [-1.996, 5.292, 12.718], [-9.032, 5.276, 12.824], [-5.513, 3.724, 12.618], [-12.503, 3.812, 12.747], [-4.087, 5.29, 12.832], [-11.118, 5.357, 13.128], [-4.011, 2.255, 13.024], [-11.038, 2.309, 13.198], [-2.091, 3.768, 14.27], [-8.828, 3.648, 14.194], [-1.849, 0.748, 14.108], [-8.893, 0.778, 14.226], [-0.566, 2.404, 14.419], [-7.338, 2.155, 15.002], [-3.82, 0.647, 14.434], [-10.952, 0.613, 14.867], [-5.817, 0.612, 14.577], [-13.052, 0.978, 14.48], [-5.836, 3.677, 14.66], [-13.317, 4.098, 14.667], [-21.927, 6.612, 16.695], [-24.308, 8.016, 16.502], [-17.392, 6.618, 16.532], [-19.648, 8.142, 16.826], [-21.971, 9.577, 16.733], [-24.173, 4.996, 16.447], [-12.506, 6.39, 16.807], [-14.916, 8.176, 16.538], [-17.313, 9.645, 16.693], [-19.646, 5.093, 16.825], [-12.48, 9.485, 16.9], [-14.968, 5.18, 16.605], [-21.958, 5.052, 18.962], [-24.247, 6.539, 18.898], [-17.251, 5.071, 18.921], [-19.592, 6.582, 18.997], [-21.962, 8.078, 18.967], [-24.244, 9.585, 18.931], [-12.579, 5.011, 19.01], [-14.934, 6.576, 18.907], [-17.247, 8.087, 18.912], [-19.605, 9.611, 19.006], [-12.572, 8.029, 19.002], [-14.936, 9.605, 18.905], [-21.934, 6.56, 21.188], [-24.272, 8.076, 21.188], [-17.259, 6.56, 21.188], [-19.596, 8.076, 21.188], [-21.934, 9.592, 21.188], [-24.272, 5.044, 21.188], [-12.584, 6.56, 21.188], [-14.921, 8.076, 21.188], [-17.259, 9.592, 21.188], [-19.596, 5.044, 21.188], [-12.584, 9.592, 21.188], [-14.921, 5.044, 21.188], [-21.934, 5.044, 23.423], [-24.272, 6.56, 23.423], [-17.259, 5.044, 23.423], [-19.596, 6.56, 23.423], [-21.934, 8.076, 23.423], [-24.272, 9.592, 23.423], [-12.584, 5.044, 23.423], [-14.922, 6.56, 23.423], [-17.259, 8.076, 23.423], [-19.596, 9.592, 23.423], [-12.584, 8.076, 23.423], [-14.922, 9.592, 23.423]]}, "structure_relaxed_by_DFT": {"cell_angstrom": [[0.0, 6.064, 0.0], [-14.025, 0.0, 0.0], [0.0, 0.0, 28.923]], "elements": ["W", "W", "W", "W", "C", "C", "C", "C", "W", "W", "W", "W", "W", "W", "W", "W", "C", "C", "C", "C", "W", "W", "W", "W", "W", "W", "W", "W", "C", "C", "C", "C", "W", "W", "W", "W", "W", "W", "W", "W", "C", "C", "C", "C", "W", "W", "W", "W", "W", "W", "W", "W", "C", "C", "C", "C", "W", "W", "W", "W", "W", "W", "W", "W", "C", "C", "C", "C", "W", "W", "W", "W", "W", "W", "W", "W", "W", "W", "W", "W", "W", "W", "W", "W", "W", "W", "W", "W", "W", "W", "W", "W", "W", "W", "W", "W", "W", "W", "W", "W", "W", "W", "W", "W", "W", "W", "W", "W", "W", "W", "W", "W", "W", "W", "W", "W", "W", "W", "W", "W"], "positions_angstrom": [[-6.372, 2.267, 5.741], [-13.385, 2.267, 5.741], [-6.339, 5.299, 5.764], [-13.352, 5.299, 5.764], [-1.356, 5.298, 5.712], [-8.369, 5.298, 5.712], [-4.879, 3.778, 5.5], [-11.891, 3.778, 5.5], [-3.344, 5.158, 6.175], [-10.357, 5.158, 6.175], [-3.362, 2.391, 6.168], [-10.374, 2.391, 6.168], [-1.201, 3.766, 7.194], [-8.213, 3.766, 7.194], [-1.197, 0.742, 7.227], [-8.21, 0.742, 7.227], [-3.292, 0.749, 7.456], [-10.305, 0.749, 7.456], [-8.389, 2.243, 5.686], [-1.377, 2.243, 5.686], [-5.376, 0.762, 7.699], [-12.389, 0.762, 7.699], [-5.358, 3.75, 7.8], [-12.371, 3.75, 7.8], [-3.115, 2.262, 8.934], [-10.128, 2.262, 8.934], [-3.112, 5.309, 8.939], [-10.125, 5.309, 8.939], [-1.658, 3.768, 9.224], [-8.67, 3.768, 9.224], [-5.175, 5.33, 9.216], [-12.188, 5.33, 9.216], [-0.227, 5.319, 9.477], [-7.24, 5.319, 9.477], [-0.185, 2.287, 9.523], [-7.198, 2.287, 9.523], [-5.043, 3.718, 10.598], [-12.014, 3.768, 10.677], [-5.008, 0.713, 10.729], [-11.998, 0.731, 10.767], [-0.073, 0.764, 10.924], [-7.109, 0.72, 10.958], [-3.584, 2.275, 11.015], [-10.588, 2.266, 11.08], [-2.168, 0.761, 11.221], [-9.195, 0.715, 11.293], [-2.104, 3.78, 11.253], [-9.133, 3.761, 11.292], [-7.015, 2.264, 12.392], [-14.022, 2.379, 12.311], [-6.946, 5.289, 12.471], [-13.959, 5.344, 12.385], [-1.981, 5.318, 12.699], [-9.01, 5.28, 12.806], [-5.514, 3.749, 12.583], [-12.497, 3.796, 12.696], [-4.063, 5.317, 12.827], [-11.084, 5.34, 13.087], [-4.007, 2.315, 13.066], [-11.007, 2.318, 13.197], [-1.959, 3.799, 14.199], [-8.799, 3.617, 14.154], [-1.876, 0.764, 14.128], [-8.873, 0.803, 14.187], [-0.518, 2.36, 14.394], [-7.342, 2.114, 15.125], [-3.859, 0.653, 14.429], [-10.936, 0.605, 14.822], [-5.866, 0.603, 14.523], [-13.045, 0.923, 14.407], [-5.938, 3.669, 14.612], [-13.27, 4.017, 14.647], [-21.925, 6.577, 16.674], [-24.326, 8.018, 16.494], [-17.421, 6.593, 16.553], [-19.646, 8.12, 16.79], [-21.992, 9.566, 16.722], [-24.197, 4.997, 16.416], [-12.547, 6.386, 16.766], [-14.927, 8.155, 16.517], [-17.319, 9.607, 16.591], [-19.653, 5.065, 16.79], [-12.478, 9.476, 16.891], [-15.018, 5.166, 16.522], [-21.968, 5.038, 18.908], [-24.267, 6.522, 18.825], [-17.264, 5.048, 18.853], [-19.605, 6.564, 18.941], [-21.977, 8.06, 18.899], [-24.254, 9.568, 18.874], [-12.592, 4.994, 18.947], [-14.945, 6.551, 18.833], [-17.25, 8.08, 18.836], [-19.608, 9.592, 18.948], [-12.593, 8.005, 18.937], [-14.948, 9.586, 18.847], [-21.947, 6.543, 21.124], [-24.284, 8.059, 21.124], [-17.272, 6.543, 21.124], [-19.609, 8.059, 21.124], [-21.947, 9.575, 21.124], [-24.284, 5.026, 21.124], [-12.596, 6.543, 21.124], [-14.934, 8.059, 21.124], [-17.272, 9.575, 21.124], [-19.609, 5.026, 21.124], [-12.596, 9.575, 21.124], [-14.934, 5.026, 21.124], [-21.947, 5.026, 23.36], [-24.284, 6.543, 23.36], [-17.272, 5.026, 23.36], [-19.609, 6.543, 23.36], [-21.947, 8.059, 23.36], [-24.284, 9.575, 23.36], [-12.596, 5.026, 23.36], [-14.934, 6.543, 23.36], [-17.272, 8.059, 23.36], [-19.609, 9.575, 23.36], [-12.596, 8.059, 23.36], [-14.934, 9.575, 23.36]]}, "notes_on_the_results": {"warnings": ["The ceramic's top, from which the height is taken, is at its highest C, and 0.29 Å above the bare face's. Of the atoms in its outer 1 Å, 2 of 4 C have risen by 0.29 Å, 2 of 8 W have risen by 0.22 to 0.26 Å and 2 of 4 C have sunk by 0.11 to 0.44 Å. The rest have kept their heights within 0.1 Å."]}, "run_times": ["search of a film's placings with PET-MAD (120 atoms): 80 s on 16 vCPUs (AMD EPYC).", "r²SCAN+rVV10 relaxation of a slab, 5 runs (48 to 120 atoms): 95 to 791 s each on 16 vCPUs (AMD EPYC, Intel Xeon)."]}